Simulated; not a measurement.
{"formula": "Y2RhGa3", "space_group": "P6_3/mmc", "property": "Bader charges", "method": {"name": "r²SCAN, with Bader's analysis of the density", "program": "our DFT code", "known_error": "In our tests on over 100 crystals, our DFT code's and VASP's mean charges of an element differed by 0.01 e in the median, and by about 0.3 e at most, in perchlorates, where our DFT code's match a calculation with all the electrons."}, "notes": ["A Bader charge is not an oxidation state: in a salt it's usually smaller, and in an alloy it also counts how the atoms share the space.", "Our own script averages the atoms' charges, and gives any maximum of the density on a bond between two like atoms of a non-metal or metalloid to those atoms.", "Electrons between the atoms, as in an electride, count as an atom's unless the density has a maximum there."], "caution": "The crystal's structure or ground state is in some doubt; see the notes after the results.", "values": {"mean_charges_e": {"Y": 1.5, "Rh": -1.37, "Ga": -0.55}, "mean_basin_volumes_Å3": {"Y": 16.1, "Rh": 22.6, "Ga": 19.1}}, "structure": {"cell": {"a": 5.49, "c": 8.584}, "sites": [["Y", "4f", "1/3", "2/3", 0.0526], ["Rh", "2a", 0, 0, 0], ["Ga", "6h", 0.8354, 0.6708, 0.25]], "relaxed_in": "r²SCAN", "starting_structure": "a calculated one from the Alexandria database"}, "ground_state": {"method": "r²SCAN", "program": "our DFT code", "energy_above_hull_meV_per_atom": 65, "magnetic_order": "ferromagnetic"}, "notes_on_the_results": {"notes": ["The remaining notes are on the crystal's structure and ground state.", "Another structure of this formula, one from Alexandria in space group Cm, lies 28 meV per atom below the crystal.", "DFT often gives a metal weak moments that the real one lacks, so this one's may not be real."]}, "run_times": {"this_property": ["Our DFT code, r²SCAN single point with Bader charges (12 atoms, 486 k-points, spin-polarised): 43 s on 16 vCPUs (Intel Xeon)."]}}